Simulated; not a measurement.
{"formula": "Ag2SbSe2S", "space_group": "Cmc2_1", "property": "band gap", "method": {"name": "HSE06, without phonons or spin–orbit coupling", "program": "dft", "known_error": "In our tests HSE06 closed several narrow gaps, of up to 0.3 eV, and an optical one of 0.75 eV. A zero can also be false where the real crystal has a lower symmetry."}, "notes": ["The calculation keeps the crystal's symmetry, so it could miss a gap that needs orbitals or charges to order, or atoms to pair."], "caution": "The crystal's structure or ground state is in some doubt; see the notes after the results.", "values": {"band_gap_eV": 0.0, "band_gap_with_spin_orbit_eV": null}, "structure": {"cell": {"a": 11.783, "b": 6.678, "c": 7.481}, "sites": [["Ag", "8b", 0.1742, 0.2731, 0], ["Sb", "4a", 0, 0.2267, 0.4987], ["Se", "8b", 0.1648, 0.0836, 0.2995], ["S", "4a", 0, 0.4379, 0.8813]], "relaxed_in": "r²SCAN+rVV10", "starting_structure": "a calculated one from the Alexandria database"}, "ground_state": {"method": "r²SCAN+rVV10", "program": "dft", "energy_above_hull_meV_per_atom": 101, "band_gap_eV": 0.0, "band_gap_with_spin_orbit_eV": 0.0, "magnetic_order": "none"}, "notes_on_the_results": {"notes": ["HSE06 with spin–orbit coupling wasn't run, since so plain a metal would have no gap with it either.", "The remaining notes are on the crystal's structure and ground state.", "The crystal's relaxation moved far from the starting structure."]}, "run_times": {"this_property": ["HSE06 single point with band energies (12 atoms, 48 k-points, bands at 7 k-points): 40 s on 16 vCPUs (AMD EPYC).", "HSE06 single point (12 atoms, 48 k-points): 26 s on 16 vCPUs (AMD EPYC).", "Together these used 18 vCPU-minutes."]}}